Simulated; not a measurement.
{"property": "capture of carriers at a defect's level", "host": "Hf₀.₅Zr₀.₅O₂ in hafnia's polar orthorhombic form, with Hf and Zr in alternate (001) planes", "formula": "HfZrO4", "space_group": "Pc", "defect": "Mg on a site of Hf next to W on a site of Hf", "symbol": "Mg_Hf–W_Hf", "level": "(+2/+1)", "series": ["Capture at the levels of Mg_Hf–W_Hf in Hf₀.₅Zr₀.₅O₂ in hafnia's polar orthorhombic form, with Hf and Zr in alternate (001) planes", "Capture at the (+2/+1) level of Mg_Hf in Hf₀.₅Zr₀.₅O₂ in hafnia's polar orthorhombic form, with Hf and Zr in alternate (001) planes, alone and with a neighbouring defect", "Capture at the (+2/+1) level of W_Hf in Hf₀.₅Zr₀.₅O₂ in hafnia's polar orthorhombic form, with Hf and Zr in alternate (001) planes, alone and with a neighbouring defect"], "method": "Every value is calculated by DFT, and not measured, in our plane-wave PAW DFT code. Each is under its method's name: the screened hybrid HSE06; DD-r²SCAN, which is r²SCAN with a share of 1/ε∞ = 0.205 of unscreened exact exchange; the middle-range hybrid HISS; or plain r²SCAN, whose gap is too narrow. The cell has 144 sites, on r²SCAN's lattice, with one mean-value k-point and smooth cutoffs centred on 510 eV (HSE06 and HISS) and 540 eV (DD-r²SCAN and r²SCAN). Each charge's start came from a search of many sites, shapes and spins in r²SCAN and HSE06, on an earlier build. HSE06 relaxed those starts. To find two states that a downhill path joins, one charge's structure is then given the other charge and relaxed. Each method relaxed both states at those spins, and followed each along the line through the minima, with closed shells kept unpolarised. Lower electronic states were searched for at both minima's structures, and not at the other points. The points take a looser SCF tolerance than the default, which moved a test's energy by under 0.2 meV. Where the carrier leaves its orbital on the defect, the difference of the two curves is extended as a straight line. Levels have Kumagai and Oba's correction (Phys. Rev. B 89, 195205), and count from that method's own band edges. The ions beyond the cell are added, as a second vibration that a point charge displaces, to the relaxation energies, Huang–Rhys factors, light, barriers and cross-sections. Cross-sections follow Alkauskas, Yan and Van de Walle (Phys. Rev. B 90, 075202), on each method's anharmonic curves. All take HSE06's electron–phonon coupling with the bands within 26 meV of the edge, uncorrected for the cell's charge, and a point charge's Sommerfeld factor at HSE06's harmonic mean mass. That analysis is by our own code. There is no spin–orbit coupling, dispersion term, vibrational entropy or narrowing of the gap by vibrations.", "lab_check": {"result": "This kind missed most of the marks that were set before it was compared with measurements. Only its levels passed. The figures are HSE06's, mostly for Si, Ge and GaN, and no gate oxide or silicon nitride was checked.", "levels": "Passed in HSE06 and DD-r²SCAN, and missed in the other two. 55 of 57 were found, and missed by 0.13 eV on average (10% of the gap), and by up to 0.67. DD-r²SCAN's missed by 0.13, HISS's by 0.18 and r²SCAN's by 0.28. Differences within a host missed by 0.14 eV, which is 90% of their mean size, though those over 0.2 eV had the right sign in 93% of pairs. The only three in oxides (Ga₂O₃ and ZnO) were all about 0.4 eV too shallow (34 to 71% of their depth). HSE06's gaps of GaN and AlN are 8% too narrow, and the other hybrids' 5 to 16% too wide. Oxides' gaps may be further off.", "relaxation_energies": "Missed. 20 were too large by 0.17 eV on average (53% of the measured mean), as an offset and not a factor, and the other hybrids' were larger still. In GaN about 0.07 eV of that comes from how the measured ones are defined. Changes within a host were good to 28%, and those over 0.1 eV had the right sign in 96% of pairs. Ten phonon energies were 37% too low, largely as they leave out the ions beyond the cell.", "light": "Missed. All 16 energies were too low, by 0.45 eV on average (17%; DD-r²SCAN's missed by 12% and HISS's by 11%) and by up to 1.3 in ZnO, though changes over 0.2 eV within a host all had the right sign. Ten widths in GaN were within 11% on average, but their order was unreliable.", "cross_sections": "Missed badly. 30 of 44 got a value. The 16 that release under three times their relaxation energy were off by a median factor of 10, and by up to 10⁵. The other 14 were off by a median factor of about 6,000, and by up to 10¹⁰ or more, nearly all too low, as were all 7 at attractive centres.", "barriers": "Missed. The cross-sections' own had a value for only 11, which missed by 0.02 eV on average, or as much as their size. Of the 16 classical barriers on the curves, 8 were under 0.1 eV, and the rest were 0.12 to 2.3 eV. So a high barrier or a small cross-section here doesn't show that the real capture is slow."}, "known_error": "A random sample, of 69 levels of 25 defects, was repeated in HSE06 in a cell about twice as large, at one k-point. In gaps over 2 eV the levels moved by 0.3% of the gap on average, the relaxation energies by 1.5% of their mean and the barriers by 5% of theirs. In narrower gaps those were 1.3%, 7% and 27%, the last mostly in a few cases. Cross-sections typically moved under twofold, but at worst by over 10⁵ (in Ge). By the later, fuller set of those repeats, about one in nine distances between the minima, and one in seven Huang–Rhys factors, moved by 10% or more. Searching 26 crossings in all coordinates changed their barriers by about 20% of their mean, and lowered 5 by over 0.1 eV. In a small cell, VASP's HSE06 repeated 172 sums of the two relaxation energies to 0.3% of their mean in the wider gaps, and to 0.5% in the narrower. In one more it ended in another electronic state, and was 55% higher. A barrier that rests on an extended curve is rough. Searching 61 defects again, with three times the random moves, found a lower state at 7 of their 183 stable charges (4%).", "definitions": "Q is the mass-weighted distance along the straight line from the higher charge's minimum (x = 0) to the lower's (x = 1). A charge's relaxation energy is its energy at the other's structure above its own minimum. Its phonon energy is from the cell's curvature along Q about that minimum, and its Huang–Rhys factor counts the phonons in its relaxation. A barrier on the curves is the least classical energy at which the two states meet, with the carrier at its band's edge. Tunnelling or a crossing off the line can make a real activation energy far lower, and a repulsive centre's field adds to it. Marcus's is (released − λ)²/4λ, for the mean relaxation energy λ, where the two are within twofold. A capture is inverted if it releases more than the final charge's relaxation energy. Light's energies are vertical ones, between the level and that band's edge. They're given where they lie in the gap and both charges keep the carrier on the defect, and don't show that it glows. A width is at half height, for a Gaussian. It takes one vibration along the line for all those in the cell, and so is narrower than they would give wherever soft and stiff ones both take part. A cross-section is for direct capture by many phonons alone, into one final structure, and is the coefficient over √(3kT/m), with the density-of-states mass. It leaves out capture through excited or hydrogen-like states, other vibrations, Auger capture and light, so a real one can be far larger. The carrier is taken to be in its band, though many oxides trap holes by themselves. A host's atom between the sites, with an empty site beside it, has sometimes just swung aside by about 1 Å, with its bonds whole. A small v is a vacancy.", "notes_with_values_in_HSE06_unless_they_name_another_method": ["In this host HSE06 traps a hole with no defect, about 0.35 eV from its band's edge. So a defect binds one only by as much as its level is deeper than that.", "Some of these results are doubtful; see the notes after them."], "band_gap_eV": {"HSE06": 5.62, "DD-r²SCAN": 6.33, "HISS": 6.49, "r²SCAN": 4.47}, "level_above_valence_band_eV": {"HSE06": 1.12, "DD-r²SCAN": 1.2, "HISS": 1.54, "r²SCAN": 0.1}, "distance_between_the_minima_u½Å": {"HSE06": 6.57, "DD-r²SCAN": 6.56, "HISS": 6.66, "r²SCAN": 6.35}, "longest_move_of_an_atom_Å": {"HSE06": 0.91, "DD-r²SCAN": 0.9, "HISS": 0.93, "r²SCAN": 0.87}, "part_of_each_relaxation_energy_from_ions_beyond_the_cell_eV": 0.29, "states": [{"charge": 2, "net_spin_μB": 0, "structure_in_HSE06": "One Mg lies on a 7-fold site of Hf, with 7 O at 2.03 to 2.54 Å. One W lies on a 7-fold site of Hf, with 7 O at 1.78 to 2.28 Å. Those two atoms are 3.84 Å apart. Of the host's other atoms, these have drawn together: O–O from 2.72 to 1.46 Å. Of the host's other atoms, these have drawn apart: O–Hf from 2.14 to 3.26 Å.", "relaxation_is_a_rough_one_from_an_extended_curve_in": "HSE06, DD-r²SCAN, HISS and r²SCAN", "relaxation_energy_eV": {"HSE06": 2.93, "DD-r²SCAN": 3.01, "HISS": 3.94, "r²SCAN": 2.62}, "phonon_energy_meV": {"HSE06": 67, "DD-r²SCAN": 66, "HISS": 73, "r²SCAN": 59}, "Huang_Rhys_factor": {"HSE06": 43.0, "DD-r²SCAN": 44.0, "HISS": 53.0, "r²SCAN": 43.0}}, {"charge": 1, "net_spin_μB": 1, "structure_in_HSE06": "One Mg lies on a 7-fold site of Hf, with 7 O at 2.03 to 2.49 Å. One W lies on a 7-fold site of Hf, with 7 O at 1.77 to 2.27 Å. Those two atoms are 3.88 Å apart.", "relaxation_energy_eV": {"HSE06": 3.1, "DD-r²SCAN": 3.32, "HISS": 3.15, "r²SCAN": 3.32}, "phonon_energy_meV": {"HSE06": 32, "DD-r²SCAN": 33, "HISS": 35, "r²SCAN": 31}, "Huang_Rhys_factor": {"HSE06": 91.0, "DD-r²SCAN": 95.0, "HISS": 86.0, "r²SCAN": 100.0}}], "electron_capture": {"reaction": "Mg_Hf–W_Hf(+2) + e⁻ → Mg_Hf–W_Hf(+1)", "centre": "attractive", "energy_released_eV": {"HSE06": 4.5, "DD-r²SCAN": 5.13, "HISS": 4.95, "r²SCAN": 4.37}, "barrier_rests_on_an_extended_curve_in": "HSE06, DD-r²SCAN, HISS and r²SCAN", "barrier_on_the_curves_eV": {"HSE06": "0.0 to 0.3, by where the extension begins", "DD-r²SCAN": 0.06, "HISS": "0.0 to 0.2, by where the extension begins", "r²SCAN": 0.08}, "Marcus's_barrier_eV": {"HSE06": 0.18, "DD-r²SCAN": 0.31, "HISS": 0.14, "r²SCAN": 0.16}, "emitted_light_eV": {"HSE06": 1.4, "DD-r²SCAN": 1.81, "HISS": 1.81, "r²SCAN": 1.05}, "no_cross_section": "No usable electron–phonon coupling was obtained."}, "hole_capture": {"reaction": "Mg_Hf–W_Hf(+1) + h⁺ → Mg_Hf–W_Hf(+2)", "centre": "repulsive", "energy_released_eV": {"HSE06": 1.12, "DD-r²SCAN": 1.2, "HISS": 1.54, "r²SCAN": 0.1}, "Marcus's_barrier_eV": {"HSE06": 0.3, "DD-r²SCAN": 0.3, "HISS": 0.28, "r²SCAN": 0.7}, "absorbed_light_that_frees_the_carrier_eV": {"HSE06": 4.22, "DD-r²SCAN": 4.52, "HISS": 4.69, "r²SCAN": 3.42}, "no_cross_section": "No usable electron–phonon coupling was obtained."}, "agreement_between_methods": {"the_level_lies": {"in the gap's lower half": "HSE06, DD-r²SCAN, HISS and r²SCAN"}, "the_lower_barrier_on_the_curves_is": {"the electron's": "DD-r²SCAN and r²SCAN"}, "the_electron's_capture_is": {"inverted": "HSE06, DD-r²SCAN, HISS and r²SCAN"}, "the_hole's_capture_is": {"not inverted": "HSE06, DD-r²SCAN, HISS and r²SCAN"}, "range_of_λ_among_the_hybrids_as_percent_of_its_mean": 16}, "atoms_in_HSE06": {"orbital_that_takes_the_carrier": "By Löwdin's projections at x = 0.5 and one k-point, which can make like atoms differ, it has 49% on O8 (mostly p) and 33% on O14 (mostly p), and 6% on the half of the atoms that is furthest from the defect.", "bonds_and_near_distances_that_change_most_Å_from_+2_to_+1": ["O8–O14 1.460 → 2.646", "O14–Hf2 3.258 → 2.206", "O17–Hf2 3.010 → 3.230", "Zr1–O8 2.956 → 3.166", "O13–Mg1 2.537 → 2.381", "O15–Hf1 2.080 → 2.216"], "columns": "atom | place at x = 0, in Å from the defect's middle | move to x = 1, in Å | moments at x = 0 and 1, in μB | Bader charges likewise", "nearest_atoms": ["Mg1 | -1.33 -1.39 0.07 | -0.01 -0.02 0.00 | 0.00 0.01 | 1.77 1.77", "W1 | 1.33 1.39 -0.07 | 0.00 0.02 -0.01 | 0.00 0.00 | 3.22 3.22", "O1 | 0.47 -0.01 -0.76 | 0.06 0.00 -0.03 | 0.00 0.01 | -1.14 -1.12", "O2 | 1.80 0.47 1.56 | -0.01 -0.01 -0.01 | 0.00 0.00 | -1.26 -1.27", "O3 | 2.18 2.65 -1.26 | 0.00 -0.01 -0.03 | 0.00 0.00 | -1.27 -1.27", "O4 | 0.11 2.38 1.08 | -0.02 -0.01 0.00 | 0.00 0.00 | -1.29 -1.29", "O5 | 3.00 0.47 -0.71 | 0.04 0.02 0.01 | 0.00 0.00 | -1.30 -1.31", "O6 | -2.77 -2.29 1.17 | 0.02 -0.02 0.04 | 0.00 0.00 | -1.42 -1.41", "O7 | -0.78 -0.28 1.77 | 0.00 0.00 0.00 | 0.00 0.01 | -1.38 -1.37", "O8 | -2.46 0.16 -0.85 | 0.27 0.13 0.04 | 0.00 0.82 | -0.76 -0.86", "O9 | -0.08 -2.69 1.22 | 0.01 0.00 0.01 | 0.00 0.00 | -1.40 -1.40", "O10 | -0.24 -2.57 -1.35 | 0.02 0.00 0.00 | 0.00 0.00 | -1.43 -1.43", "O11 | 2.62 2.75 1.18 | -0.03 -0.01 -0.04 | 0.00 0.00 | -1.35 -1.36", "O12 | -0.31 2.35 -1.32 | -0.01 0.00 0.01 | 0.00 0.02 | -1.34 -1.33", "O13 | -3.01 -2.48 -1.49 | 0.04 0.14 0.09 | 0.00 0.02 | -1.35 -1.37", "O14 | -3.89 -0.15 -0.93 | -0.89 -0.10 0.13 | 0.00 0.05 | -0.75 -1.35", "Hf1 | -3.95 1.62 0.09 | -0.05 -0.18 -0.12 | 0.00 0.00 | 2.75 2.78", "Zr1 | -4.16 -1.35 -2.75 | -0.10 0.05 0.14 | 0.00 0.00 | 2.74 2.74", "O15 | -2.60 2.75 1.20 | -0.03 -0.04 -0.03 | 0.00 0.01 | -1.38 -1.39", "O16 | -5.59 -2.37 -1.35 | 0.02 -0.24 0.00 | 0.00 0.00 | -1.39 -1.38", "Hf2 | -6.77 -1.36 0.00 | 0.18 0.08 -0.08 | 0.00 0.00 | 2.75 2.78", "O17 | -8.64 0.33 1.66 | -0.06 0.07 0.06 | 0.00 0.00 | -1.38 -1.36"]}, "curves_in_HSE06": {"columns": "x | Q in u½Å | the cell's energy in eV above its own minimum, of Mg_Hf–W_Hf(+2) | of Mg_Hf–W_Hf(+1). Brackets mark a point that the curve leaves out, as one charge's electrons are changing their state there or before it, and a dash one that wasn't obtained.", "points": ["-0.27 | -1.78 | 2.664 | (5.483)", "-0.22 | -1.41 | 1.452 | (4.271)", "-0.15 | -1.01 | 0.633 | (3.452)", "-0.10 | -0.68 | 0.258 | (3.075)", "0.00 | 0.00 | 0.000 | (2.811)", "0.12 | 0.82 | 0.232 | (2.798)", "0.25 | 1.64 | 0.728 | 1.851", "0.38 | 2.46 | 1.285 | 1.172", "0.50 | 3.28 | 1.778 | 0.739", "0.62 | 4.11 | 2.120 | 0.444", "0.75 | 4.93 | 2.293 | 0.224", "0.88 | 5.75 | (2.336) | 0.066", "1.00 | 6.57 | (2.347) | 0.000", "1.19 | 7.82 | (2.582) | 0.238", "1.29 | 8.48 | (2.962) | 0.646", "1.40 | 9.20 | (3.738) | 1.459", "1.50 | 9.86 | (4.911) | 2.670"]}, "host_crystal": {"primitive_cell_Å": ["0.0000 5.0511 0.0000", "-0.0077 0.0000 5.0781", "5.2654 0.0000 -0.0080"], "supercell_matrix": [[-2, 1, -1], [1, -2, -1], [-1, -2, 1]], "nearest_image_Å": 12.5, "means_over_directions_in_r²SCAN": {"optical_permittivity": 4.88, "static_permittivity": 23.6, "mean_longitudinal_optical_phonon_meV": 83}, "masses_of_one_band_and_valley_in_HSE06": {"electron": {"density_of_states": 1.8, "harmonic_mean": 1.8}, "hole": {"density_of_states": 2.5, "harmonic_mean": 1.7}}}, "notes_on_the_results": {"notes_with_values_in_HSE06_unless_they_name_another_method": ["Mg_Hf–W_Hf(+1) is never the lowest charge (a negative U), by at least 0.14 eV: +2 and 0 are equal at 0.98 eV from the valence band's edge.", "When the search's Mg_Hf–W_Hf(+2), which is 0.35 eV above the lowest, was given an electron, it relaxed to a state 2.44 eV above the lowest Mg_Hf–W_Hf(+1).", "In HSE06, DD-r²SCAN, HISS and r²SCAN the carrier changes its orbital on the defect between the minima. The curves keep to one orbital, so barriers beyond that change are less sure.", "In HSE06, DD-r²SCAN, HISS and r²SCAN an atom moves by over 0.6 Å, so one straight vibration describes the change only roughly."]}, "run_times": ["HSE06 relaxation and search for lower electronic states in our DFT code, 4 runs (144 atoms): 30 to 53 s each on one H100.", "HSE06 in our DFT code: both charges' relaxations, the points of both curves, and the searches for lower electronic states (144 atoms): 306 s on one H100.", "HSE06 relaxation of the perfect supercell, and band edges in the primitive cell, in our DFT code (144 atoms): 24 s on one H200.", "HSE06 electron–phonon couplings with the band edges in our DFT code (144 atoms): 61 s on one H100.", "DD-r²SCAN in our DFT code: both charges' relaxations, the points of both curves, and the searches for lower electronic states (144 atoms): 399 s on one H100.", "DD-r²SCAN relaxation of the perfect supercell, and band edges in the primitive cell, in our DFT code (144 atoms): 24 s on one H200.", "HISS in our DFT code: both charges' relaxations, the points of both curves, and the searches for lower electronic states (144 atoms): 548 s on one H100.", "HISS relaxation of the perfect supercell, and band edges in the primitive cell, in our DFT code (144 atoms): 34 s on one H200.", "r²SCAN in our DFT code: both charges' relaxations, the points of both curves, and the searches for lower electronic states (144 atoms): 1,689 s on 32 vCPUs (AMD EPYC 9755).", "r²SCAN relaxation of the perfect supercell, and band edges in the primitive cell, in our DFT code (144 atoms): 17 s on 32 vCPUs (AMD EPYC)."]}